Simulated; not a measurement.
{"formula": "FrAuBr3", "space_group": "I4/mmm", "property": "refractive index and optical absorption", "method": {"name": "r²SCAN+rVV10 by independent particles, moved to HSE06's gap, without excitons, local fields, phonons or spin–orbit coupling", "program": "dft", "known_error": "In our tests on 54 crystals with direct gaps over 1.2 eV, it missed the refractive index measured below the gap by 3% on average, while Abbe numbers were about a quarter too high, and absorption near the edge was often only half the measured."}, "notes": ["If p, d or f levels of Au form a band edge, spin–orbit coupling mixes them, which can shrink the spread between polarisations.", "Coordinates of k are in the reciprocal axes of the conventional cell.", "The remaining notes are on the crystal's structure and ground state.", "Nearly all the compounds of Fr from which the hull is built are copies of like elements' compounds, so a missing competing phase is likelier than usual."], "caution": "The crystal's structure or ground state is in some doubt; see the notes after the results.", "structure": {"cell": {"a": 7.726, "c": 11.339}, "sites": [["Fr", "4d", 0, 0.5, 0.25], ["Au", "2a", 0, 0, 0], ["Au", "2b", 0, 0, 0.5], ["Br", "4e", 0, 0, 0.2156], ["Br", "8h", 0.272, 0.272, 0]], "relaxed_in": "r²SCAN+rVV10", "starting_structure": "a guess, made by putting other elements into another crystal's structure, with its cell estimated from like compounds, by learned potentials and a fit to DFT's volumes"}, "values": {"refractive_index_at_long_wavelengths": 3.07, "electronic_permittivity": 9.87, "refractive_index_at_589_nm": 1.63, "refractive_index_at_589_nm_by_polarisation": {"across c": 1.3, "along c": 2.29}, "birefringence_at_long_wavelengths": 1.44, "birefringence_at_589_nm": 0.991, "abbe_number": null, "onset_of_direct_absorption_at_1_per_μm_eV": 0.91, "onset_above_band_gap_eV": 0.04, "onset_of_direct_absorption_at_10_per_μm_eV": 0.98, "direct_absorption_at_589_nm_per_μm": 37, "efficiency_of_an_ideal_solar_cell_0.5_μm_thick_by_direct_absorption_percent": 28.1}, "ground_state": {"method": "r²SCAN+rVV10", "program": "dft", "energy_above_hull_meV_per_atom": 0, "magnetic_order": "none"}, "notes_on_the_results": {"notes": ["Every transition is moved up by 0.33 eV, which makes the least direct gap 0.91 eV, as in HSE06. The band gap in HSE06 is 0.87 eV, and without phonons nothing is absorbed between the two.", "The transition across r²SCAN+rVV10's least direct gap, at a point near k = (0.45, 0, 0.01), is allowed: its Kane energy 2|p|²/m is 3.25 eV, as a mean over polarisations (4.9 across c and 0.00 along c).", "Some polarisation reaches 1 per μm at 0.91 eV, and at 1.69 eV all of them do, a spread of 0.78 eV. By axis, it is first reached at 0.91 eV across c and 1.69 eV along c.", "Up to 8 eV, the mean ε₂, smoothed by 0.1 eV, has peaks of 11 at 1.1 eV, 13 at 1.8 eV and 2.7 at 5.5 eV.", "Light of 589 nm lies above the direct gap, so the index there is the real part of a complex one, which we haven't tested and which can change fast with the wavelength. The mean index doesn't rise from 656 nm to 486, where it is 2.11 and 1.40, so it has no Abbe number.", "The mean indices, the absorption, its onsets and the efficiency are from n and k averaged over the three principal polarisations, whose permittivities are the eigenvalues of the complex tensor. The electronic permittivity is the mean of those eigenvalues in the static limit, and so needn't be the mean index squared. At 589 nm the three polarisations have indices of 1.30, 1.30 and 2.29, and coefficients 4πk/λ of 55, 55 and 2.1 per μm. Where the polarisations differ much, a real film or powder can be far from their mean, depending on its grains' size and orientation. Strong transitions at lower photon energies push at least one polarisation's ε₁ near or below zero there. Local fields and those transitions' lifetimes would move and weaken that resonance, so the values at this wavelength are only rough.", "Sunlight (AM1.5G) offers 52.1 mA/cm² above the band gap of 0.87 eV, of which a film 500 nm thick on a mirror, with no reflection at its front, absorbs 52.1. With only the radiative loss of a perfect absorber with that gap, a film's efficiency would be 28.1%.", "The onsets share the error of HSE06's gap. In our one test on a compound with trivalent Cu, Ag or Au, the mixed-valent AgO, HSE06's gap was a few tenths of an eV narrower than the measured one. But that measurement is probably of its wider, direct gap, so the test may show no error. HSE06 often overstates other metals' gaps between d levels.", "The remaining notes are on the crystal's structure and ground state.", "The crystal's relaxation began in space group C2/m with 10 atoms in the primitive cell, and ended within 0.03 Å of the higher symmetry of space group I4/mmm.", "In our tests on compounds of Rh, Ir, Pd, Pt or Au with oxygen or a halogen, so narrow a gap in r²SCAN+rVV10 was typically 45 to 65% narrower than HSE06's, which may itself be too wide."]}, "run_times": {"this_property": ["HSE06 single point with band energies (10 atoms, 48 k-points, bands at 7 k-points): 34 s on 32 vCPUs (Intel Xeon).", "r²SCAN+rVV10 single point with independent-particle optics, 2 runs (10 atoms, 120 k-points): 34 s (1 k-point for the optics, 17 empty bands) and 4.3 min (59 empty bands, k·p interpolation between the k-points) on 16 vCPUs (Intel Xeon).", "Together these used 96 vCPU-minutes."]}}